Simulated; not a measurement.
{"title": "A matched pair for the selective deposition of HfO₂: Hf(MeCp)₂Me(OMe), with no inhibitor, on Cu(111) and on fluorinated Si₃N₄", "precursor": "Hf(MeCp)₂Me(OMe) [methoxo(methyl)bis(methylcyclopentadienyl)hafnium]", "series": ["Selective deposition: each precursor, with no inhibitor, on two surfaces. The first is bare Cu(111), and the second is amorphous Si₃N₄ with 4.3 F and 4.3 NH per nm²", "Selective deposition: Hf(MeCp)₂Me(OMe) [methoxo(methyl)bis(methylcyclopentadienyl)hafnium], with no inhibitor, on two surfaces. The first is bare Cu(111), and the second is each member in turn"], "method": "Plane-wave PAW DFT, on periodic slabs. Learned potentials quenched any glass and proposed the poses and paths, and r²SCAN+rVV10 refined the lowest, so it gives the structures, bond lengths and charges. The other functionals' energies are single points on those structures, with hybrids only where the slab has a gap. A lower pose or path may exist, and only a few sorts of first reaction were searched.", "known_errors": "Such calculations failed our test of whether they predict a measured selectivity. A kinetic rule, which we fixed beforehand, turned their energies into a call of growth on one surface, on the other, or with no selectivity. It was right for 22 of 50 published cases (44%), where always saying “no selectivity” is right for 25. Of the 25 selective cases it got 6 and had 3 backwards, and it called 9 of the other 25 selective. Where all the functionals agreed it was right for 19 of 38. On 24 further cases it got 11, as does that same guess. This tests the slabs, the energies and that rule together, and says nothing of any one energy's accuracy. The simpler comparisons of rates that are given here weren't tested themselves, and neither they nor the methods' agreement should be read as a forecast of whether or where a film grows. Each surface is one small, ideal patch, which is taken to stay as it is. A rate is that of the most reactive site that was found, however scarce, so a face with few such sites can seem as reactive as one with many. Steps, grain boundaries, dirt, later reactions, the precursor's decomposition in the gas and the growth of nuclei are left out, so a ratio of first steps' rates isn't a film's selectivity. This method's transition states missed our check against measurements: r²SCAN+rVV10 put 18 of 19, mostly of small molecules on silicon and metals, lower against the gas than experiments do, and was off by 0.38 eV on average (76% of their mean size, or 3.7 decades in a rate at 250 °C), and rev-vdW-DF2 by 0.30 eV (59%). A second check judged r²SCAN+rVV10's mean errors by pass marks that we fixed beforehand. Its measurements are mostly of small molecules, and its desorptions mostly of weakly bound ones, near 200 K. The 55 free-energy barriers to desorption from metals were 22% off, mostly too high, which passes, but is no better than guessing one value for all (rev-vdW-DF2 was 30% off, mostly too low, and misses). Without Au and Ag r²SCAN+rVV10's error is 32%, which would miss. The 31 on bare oxides and graphite were 18% off, which passes (rev-vdW-DF2 was 29% off, and misses). The 20 prefactors of desorption were 1.5 decades off, mostly too high, which only just passes, but is no better than guessing one value for all. The 16 free-energy barriers to a first reaction on metals were 26% off, mostly too low, which misses (rev-vdW-DF2 was 26% off, mostly too low, and misses). The 14 free-energy barriers to a layer's decomposition on metals were 51% off, mostly too high, which misses, and is no better than guessing one value for all (rev-vdW-DF2 was 50% off, and misses). The worst was four times too high, in a perfect layer that left its fragments no free site, and 3 more layers gave no value. The 10 chances that a precursor reacts at a collision were 4.2 decades off, too high in 8, which misses, and is no better than guessing one value for all (rev-vdW-DF2 was 4.0 decades off, too high in 8, and misses). About half of those references are our estimates from the dose that saturates a face, whereas the calculation is for its best site. The 12 chances that H₂ or CH₄ reacts at a collision with a metal were 1.6 decades off, too high in 12, which passes (rev-vdW-DF2 was 1.0 decades off, too high in 10, and passes). The 43 full layers' densities were 27% off, which misses. On metals the outcome was right for 42 of 43 molecules that react on heating, and 18 of 27 that leave whole, which misses. Another 5 of its slowest cases hadn't ended. No rate was checked for a precursor of Mo, Ru or Hf, on a native oxide, or for any precursor on a layer. The fluorinated Si₃N₄ slab isn't in its lowest form. The values here count from the slab as it was prepared, unless they say otherwise.", "definitions": "Energies are electronic ones, in eV, with no zero-point term. A binding energy, a top and a reaction energy count from the surface and the molecule apart, and are negative where they lie lower. A reaction's top is its highest saddle, or what stands in for one, and its products may lie higher still. Its barrier is that top above the whole molecule's bound state, as it's given. No barrier was searched between that state and the gas or a path's start, so the desorption barrier is taken as the binding's size. A reaction's values are those of the site where its path was followed, and its product may lie lower at another. A table of the fastest reaction's rates takes each method's own fastest at each temperature. A star marks what is bound to the surface, and ·H a molecule or ligand that has taken up a hydrogen.", "rates": {"about": "Rates are by transition-state theory, from each named method's energies on r²SCAN+rVV10's structures, with a value for each temperature. The spread is the range of the methods' logarithms. rev-vdW-DF2 and optB88-vdW are close kin, so their agreement shows little. Gases are ideal, with their translation, rigid rotation, symmetry number and spin. Calculated vibrations are r²SCAN+rVV10's harmonic ones, of the whole molecule and of the surface's light atoms that it engages. A small imaginary one counts as real, and any under 50 cm⁻¹ is raised to that. Estimated vibrations come from a rule of ours, which turns a gas's rigid motions into soft vibrations and is fitted to calculated ones, so their prefactors are only typical ones. On 919 calculated states, most of them outside that fit, it misses the free energy's thermal part by 12% on average (about 13-fold in a rate at 280 °C), and by far more with bulky ligands, so it's shifted to match a like calculated state where there is one. Every site is taken to cover 0.2 nm², to match the calculated one, to ignore its neighbours and to trap each molecule that strikes it while it's empty. Desorption follows from that by detailed balance. “At once” marks a constant over kT/h, about 10¹³ s⁻¹, where this theory fails and no spread is given. A reaction's rate is how fast an unreacted site is converted for good, if that were its only reaction. A product can fall back until its by-product leaves, or until a further step uses it up, which is assumed to take a second. Only the time that a site spends unreacted is counted, so a rate can exceed that step's. An H atom that splits off an arriving molecule on a metal is assumed not to return. The rate includes the wait for a molecule, so it can't exceed the collisions, and methods that all reach that limit may still differ on the barrier. Tunnelling, other conformers and a weakly bound molecule's free gliding are left out, so the spread isn't the whole error. These are single steps on an ideal face, and not rates of growth.", "celsius": [150, 250, 350], "pressures_Pa": {"precursor": 10}}, "surfaces": {"Cu(111)": {"is": "bare Cu(111)", "work_function_eV": {"r²SCAN+rVV10": 4.94}}, "fluorinated Si₃N₄": {"is": "amorphous Si₃N₄ with 4.3 F and 4.3 NH per nm²", "note": "This is one patch of 1.2 nm² of one glass, whose sites differ from each other and from other patches'. Its top has tetrahedra that share an edge, which may be unusually reactive.", "slab's_band_edges_from_the_vacuum_eV": {"r²SCAN+rVV10": {"highest_filled": -6.24, "lowest_empty": -2.17}, "HSE06-D3(BJ)": {"highest_filled": -6.92, "lowest_empty": -1.94}}}}, "precursor_on_the_clean_surfaces": {"Cu(111)": {"cell": "1.48 nm², 108 atoms before the gas, 3×3 k-points and 540 eV", "whole_molecule": {"held_by": "no bond or hydrogen bond, going by distances", "shortest_distances_Å": {"its H to the face's Cu": 1.98}, "bader_charge_of_the_bound_molecule_e": 0.03, "binding_energy_eV": {"r²SCAN+rVV10": -1.19, "rev-vdW-DF2": -0.87, "optB88-vdW": -1.08, "spread": "0.32 eV (27%)"}, "vibrations": "calculated", "desorption": {"log10_prefactor_per_second_at_250_C": 18.1, "log10_rate_constant_per_second": {"r²SCAN+rVV10": [4.6, 7.2, 9.0], "rev-vdW-DF2": [8.3, 10.2, 11.5], "optB88-vdW": [5.9, 8.3, 9.8], "spread": [3.7, 3.0, 2.5]}}}, "fastest_reaction_by_r²SCAN+rVV10_at_250_C": {"equation": "Hf(MeCp)₂Me(OMe) → C₁₄H₁₉HfO* + H*, by C–H scission", "doubts": ["Some of these results are doubtful; see the notes after them."], "sort": "scission of one of its C–H bonds", "lengths_at_its_top_Å": {"C–H, parting": 1.7}, "bader_charge_of_the_gas's_atoms_at_its_end_e": -0.62, "barrier_eV": {"r²SCAN+rVV10": 1.13, "rev-vdW-DF2": 1.34, "optB88-vdW": 1.42, "spread": "0.29 eV (26%)"}, "reaction_energy_eV": {"r²SCAN+rVV10": -1.23, "rev-vdW-DF2": -0.53, "optB88-vdW": -0.6, "spread": "0.70 eV (57%)"}, "vibrations": "calculated", "log10_prefactor_per_second_at_250_C": 10.9, "notes_on_the_results": {"doubts": ["By r²SCAN+rVV10 at 250 °C its H could return within a second, so its rate holds only if that H is carried off.", "Its reaction energy is that of a lower form of the product, to which no way was calculated."]}}, "log10_rate_of_the_fastest_reaction_per_site_per_second": {"r²SCAN+rVV10": [-1.3, -1.9, -2.1], "rev-vdW-DF2": [-7.6, -6.8, -6.2], "optB88-vdW": [-6.1, -5.6, -5.2], "spread": [6.3, 4.9, 4.1]}, "other_reactions": [{"equation": "Hf(MeCp)₂Me(OMe) → Hf(MeCp)₂(OMe)* + Me*", "doubts": ["Some of these results are doubtful; see the notes after them."], "r²SCAN+rVV10": {"reaction_energy_eV": -1.2}, "notes_on_the_results": {"doubts": ["Its top is a constrained structure, and no saddle.", "At 250 °C its product mostly falls back."]}}]}, "fluorinated Si₃N₄": {"cell": "1.16 nm², 95 atoms before the gas, 1×1 k-points and 570 eV", "whole_molecule": {"held_by": "1 hydrogen bond between its O and the face's H", "shortest_distances_Å": {"its O to the face's H": 1.99}, "bader_charge_of_the_bound_molecule_e": 0.04, "binding_energy_eV": {"r²SCAN+rVV10": -1.03, "rev-vdW-DF2": -0.91, "optB88-vdW": -1.21, "HSE06-D3(BJ)": -1.18, "ωB97M-V": -1.15, "spread": "0.30 eV (29%)"}, "vibrations": "calculated", "desorption": {"log10_prefactor_per_second_at_250_C": 19.0, "log10_rate_constant_per_second": {"r²SCAN+rVV10": [8.1, 10.2, 11.6], "rev-vdW-DF2": [9.6, 11.4, 12.6], "optB88-vdW": [5.9, 8.5, 10.1], "HSE06-D3(BJ)": [6.4, 8.8, 10.4], "ωB97M-V": [6.6, 9.0, 10.6], "spread": [3.7, 2.9, 2.5]}}}, "fastest_reaction_by_r²SCAN+rVV10_at_250_C": {"equation": "N–H* + Hf(MeCp)₂Me(OMe) → N–Hf(MeCp)₂Me* + MeOH", "sort": "exchange of its OMe with the face's N–H", "lengths_at_its_top_Å": {"N–H, parting": 1.28, "H–O, forming": 1.2, "Hf–N, forming": 2.46}, "barrier_eV": {"r²SCAN+rVV10": 1.22, "rev-vdW-DF2": 1.2, "optB88-vdW": 1.2, "HSE06-D3(BJ)": 1.19, "ωB97M-V": 1.23, "spread": "0.04 eV (3%)"}, "reaction_energy_with_the_by_product_in_the_gas_eV": {"r²SCAN+rVV10": 0.06, "rev-vdW-DF2": 0.12, "optB88-vdW": -0.13, "HSE06-D3(BJ)": -0.25, "ωB97M-V": -0.16, "spread": "0.37 eV"}, "desorption_barrier_of_the_by_product_eV": {"r²SCAN+rVV10": 0.58, "rev-vdW-DF2": 0.52, "optB88-vdW": 0.65, "HSE06-D3(BJ)": 0.54, "ωB97M-V": 0.59, "spread": "0.13 eV (22%)"}, "vibrations": "calculated and estimated", "log10_prefactor_per_second_at_250_C": 11.4}, "log10_rate_of_the_fastest_reaction_per_site_per_second": {"r²SCAN+rVV10": [-6.1, -5.7, -5.4], "rev-vdW-DF2": [-7.4, -6.7, -6.2], "optB88-vdW": [-3.7, -3.8, -3.7], "HSE06-D3(BJ)": [-4.0, -4.0, -3.9], "ωB97M-V": [-4.3, -4.5, -4.5], "spread": [3.7, 2.9, 2.5]}, "other_reactions": [{"equation": "F* + Hf(MeCp)₂Me(OMe) → OMe* + Hf(MeCp)₂MeF", "r²SCAN+rVV10": {"reaction_energy_with_the_by_product_in_the_gas_eV": -0.28}}, {"equation": "Hf(MeCp)₂Me(OMe) → Hf(MeCp)₂(OMe)* + Me*, opening one of the face's Si–N bonds", "doubts": ["Some of these results are doubtful; see the notes after them."], "r²SCAN+rVV10": {"reaction_energy_eV": -1.24}, "notes_on_the_results": {"doubts": ["Its saddle is very loose, or another motion's."]}}]}}, "comparison": {"about": "These are calculated steps on ideal slabs, and no forecast of whether or where a film grows, even where the methods agree. A rule that we built on such steps called 22 of 50 published cases of selective deposition rightly (44%), where always saying “no selectivity” gets 25. What follows comes from the same states as the rates above. The precursor's uptake is how often an empty site gains it for at least a second. Where the bound molecule stays that long, every collision is assumed to count, less any that a calculated saddle before that state turns back. Otherwise it's the collisions times the chance of its likeliest reaction that leaves its central atom there. It has a range where a product can fall back or carry that atom off, or where the whole molecule, if it ignored its neighbours, would fill most sites but leaves within a second, as the further step that uses that state up takes a second or no time. Where r²SCAN+rVV10 has a by-product leave within that second, its calculated exit is the further step, and gives no range.", "log10_of_the_precursor's_uptake_on_Cu(111)_over_that_on_fluorinated Si₃N₄": {"r²SCAN+rVV10": ["5.0 to 10.2", "3.8 to 8.9", "3.3 to 7.6"], "rev-vdW-DF2": ["-0.2 to 8.1", "-0.1 to 6.6", "0.0 to 5.6"], "optB88-vdW": ["-2.4 to 5.8", "-1.9 to 4.8", "-1.5 to 4.1"], "spread": [7.4, 5.7, 4.8]}, "at_250_C": "By r²SCAN+rVV10, on Cu(111) the precursor is taken up by reacting (Hf(MeCp)₂Me(OMe) → C₁₄H₁₉HfO* + H*, by C–H scission), at about 10^-2 s⁻¹, or at very roughly 10^3 s⁻¹ if the product of another path (Hf(MeCp)₂Me(OMe) → Hf(MeCp)₂(OMe)* + Me*), which can fall back, is used up at once. On Cu(111) that holds only if the H that it loses doesn't return. On fluorinated Si₃N₄ the precursor is taken up by reacting (N–H* + Hf(MeCp)₂Me(OMe) → N–Hf(MeCp)₂Me* + MeOH), at about 10^-6 s⁻¹. Its calculated uptake is at least tenfold faster on Cu(111) by r²SCAN+rVV10, but left undecided between the two by rev-vdW-DF2 and optB88-vdW."}, "run_times": {"about": "Measured hours of all the calculations that this pair draws on, most of which other records share. A card is a GPU.", "programs": ["dft", "dft", "PET-MAD-S 1.6.0", "dft-python", "simple-dftd3 1.7"], "r²SCAN+rVV10": {"core_hours": 1881.8}, "rev-vdW-DF2": {"core_hours": 76.98}, "optB88-vdW": {"core_hours": 67.04}, "HSE06-D3(BJ)": {"core_hours": 28.75}, "ωB97M-V": {"core_hours": 113.44}, "searches, and other runs": {"core_hours": 336.74, "card_hours": 0.2}}}